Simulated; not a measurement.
{"series": "Guests put into the same voids of amorphous Ti₃₇Al₂₇C₃₆, in which only the guest changes", "guest": "Pd", "host": "amorphous Ti₃₇Al₂₇C₃₆", "what": "One extra Pd atom, put in turn into each cell's roomiest void and the roomiest that lies 4.5 Å or more from that, and the lowest way that was found out of the place in which it comes to rest. That can be the site of a host atom, which it has pushed away. These are single hops, often uphill or with neighbours moving too, and not a path across the film.", "method": "Plane-wave PAW DFT in our DFT code, in neutral cells at the host's own lattice, with a Gaussian smearing of 0.1 eV and no vibrational terms. r²SCAN relaxed the atoms to about 0.025 eV/Å, and ran climbing-image elastic bands to 0.06, at the one k-point (¼, ¼, ¼) and without the program's default test that a top has only one unstable direction. Its energies are single points with a search for lower electronic states, on a shifted 2×2×2 mesh, with a smooth cutoff centred on 510 eV, and are extrapolated to no smearing. PBEsol and RPBE have the same structures, scaled to the host's volume in that functional, with no relaxation or search of their own, so a very low barrier can come out negative. They start from r²SCAN's state, or for a foreign guest from V to Ni afresh, with a moment on it.", "search": "The learned potential PET-MAD-S 1.6 let the guest fall, up to six times, to any lower state that it found within 2 Å or behind a barrier under 0.3 eV. It then pulled it in up to 16 directions until it rested in a well 2 Å or more away, and relaxed up to six of those paths. r²SCAN ran up to four of the lowest. From r²SCAN's start, another learned potential then made bands to up to 32 points around the guest, and r²SCAN ran up to three of the lowest. Where r²SCAN met a lower start, both searches proposed again from there, for up to six rounds in all. r²SCAN's lowest band from the last start that moves the guest 1.8 Å or more is given, with any that ends in a well preferred. In 1 of the voids a like guest's result pointed to a much lower path or site, so its path, or its whole structure with this guest in its place, was tried too, with more rounds from any lower start. ", "definitions": "The solution energy is the cell's with the guest, less the host's and that of an atom of the guest's element. Where the host relaxed to a lower state once the guest was taken out, that state is the reference (host_settled_by_eV). The barrier is the path's top over its start, and the top over the element is the sum of those two. Any settling of the glass along the path counts in its top and end. Where the guest's resting place includes the chief moves of a still lower state, which the same cell reached once a guest was taken out in another run, that one is the reference (host_settled_in_another_run_by_eV). An element's reference is its crystal, relaxed in each functional: face-centred cubic Pd (μB an atom: 0.4 in r²SCAN, 0.2 in PBEsol, 0.4 in RPBE, though the real metal is no magnet). A rate is (kT/h) exp(−barrier/kT), with that prefactor assumed, for a guest that is already at the start. It ignores the hop back, and so is no rate of diffusion. Neighbours lie within 0.45 Å of the sum of the two covalent radii. Charges and volumes are Bader's, and are null where the program warned of unstable basins at or beside the guest, and for Be, whose charges proved erratic. Moments are Hirshfeld's, and in a host that is otherwise no magnet a small one on the cell alone may be an artefact. atoms_near lists those within 3.6 Å of the guest, by their x, y and z from it in Å. band is at the one k-point, and gives each image's distance of the guest from its start in Å, and its energy in eV. Of the other bands, an unfinished one was usually stopped as too high, so its top is no saddle, and one to no well ends under 0.05 eV below its top. band's_warnings are the program's own codes. estimated_change_at_a_relaxed_volume_eV comes from the pressures and the bulk modulus, and isn't included in any value.", "lab_check": "This missed its check. It rests on three loose measurements of Cu's activation energy, with a mark of 25% on average. The last probably includes the energy of solution, and our mean top over the element is 58% under it. We found no value that we could use for amorphous Ta–N, Ta–Si–N, Ti–Si–N, W–N or a carbide. In 32 scored cases in metallic glasses the same barrier was on average 53% off, and too low in all. So these single hops' barriers and rates shouldn't be taken for those of long-range diffusion. No solution energy was checked.", "known_errors": "Sites differ, so in nitrides and carbides a case's mean solution energy has a standard error of about 0.24 eV (34% of its typical size), and its mean barrier one of 0.23 eV (18%). In other hosts those are 0.16 eV (26%) and 0.18 eV (16%). A missed path leaves a barrier too high, and a missed site leaves a solution energy too high and usually its barrier too low. A settling of the glass that no run exposed counts as binding, and leaves a solution energy too low. The later rounds of the search lowered the first round's top by over 0.1 eV in 161 of 791 voids. In 5% of hops the motion across the top is chiefly the host's, so the barrier of the guest's own step may differ. In 15 cases, a search twice as hard from another seed moved 90 solution energies by a mean of 0.24 eV (31% of their mean size): 22 down and 14 up by over 0.1 eV, and at worst by 2.0. It moved 88 barriers by a mean of 0.29 eV (22% of their mean size): 22 down and 24 up by over 0.1 eV, and at worst by 2.5. It moved those 15 cases' mean barriers by a mean of 0.16 eV (12% of their mean size). Going from the one k-point to the mesh moved 1309 barriers of voids and vacancies by a mean of 0.05 eV (5% of their mean size), and a 3×3×3 mesh then moved 16 voids' barriers by a mean of 0.02 eV (1% of their mean size). VASP's r²SCAN, on the same structures, differed from 23 barriers by a mean of 0.005 eV (0.5% of their mean size). The test of a top's order left 13 voids' barriers unchanged, 12 of them in metallic glasses. Three more, in trial cells of nitrides, gave no comparison, as the repeat found a lower start. No larger cell was tried.", "the_host": {"cells": "3 periodic cells with no surface, chosen from four or five for a low energy and no strong Bragg peak, though so small a cell can be partly ordered or demixed. Learned potentials quenched them from the melt (NEP89, under 1 GPa, at about 8 and 10 K/ps; PET-MAD-S 1.6 at about 200 K/ps). The learned PET-MAD-S 1.6 annealed each briefly and kept whichever of 550 or more local disturbances, swaps of unlike atoms among them, lowered it, and r²SCAN relaxed it to about zero stress. Such a glass can still settle further, and a deposited film can be more porous, less pure or crystalline.", "atoms_in_a_cell": {"Al": 30, "C": 40, "Ti": 40}, "in_r²SCAN_without_spin": {"density_g_cm3": 3.9, "one_cell's_rough_bulk_modulus_GPa": 140, "states_at_the_Fermi_level_per_eV_and_atom": 0.38}}, "over_the_voids": {"solution_energy_eV": {"count": 6, "mean": {"r²SCAN": -0.89, "PBEsol": -1.04, "RPBE": -0.82}, "r²SCAN's_range": [-1.68, 0.35], "r²SCAN's_standard_error": 0.38, "methods'_agreement_beyond_0.05_eV": {"on_each_member's_sign": {"agree": 5, "disagree": 1}, "on_each_pair's_order": {"agree": 13, "disagree": 0, "too_close_to_tell": 2}}}, "barrier_eV": {"count": 6, "mean": {"r²SCAN": 0.68, "PBEsol": 0.7, "RPBE": 0.6}, "r²SCAN's_range": [0.47, 1.04], "r²SCAN's_standard_error": 0.09, "methods'_agreement_beyond_0.05_eV": {"on_each_member's_sign": {"agree": 6, "disagree": 0}, "on_each_pair's_order": {"agree": 11, "disagree": 1, "too_close_to_tell": 3}}}, "top_over_the_element_eV": {"count": 6, "mean": {"r²SCAN": -0.21, "PBEsol": -0.33, "RPBE": -0.22}, "r²SCAN's_range": [-1.12], "r²SCAN's_standard_error": 0.41, "methods'_agreement_beyond_0.05_eV": {"on_each_member's_sign": {"agree": 6, "disagree": 0}, "on_each_pair's_order": {"agree": 15, "disagree": 0}}}}, "voids": [{"cell": 1, "solution_energy_eV": {"r²SCAN": -1.68, "PBEsol": -1.79, "RPBE": -1.53}, "barrier_eV": {"r²SCAN": 0.55, "PBEsol": 0.36, "RPBE": 0.37}, "top_over_the_element_eV": {"r²SCAN": -1.12, "PBEsol": -1.42, "RPBE": -1.16}, "end_over_start_eV": {"r²SCAN": 0.07, "PBEsol": -0.14, "RPBE": 0.0}, "log10_of_the_hop's_rate_per_s": {"100 °C": {"r²SCAN": 5.4, "PBEsol": 8.0, "RPBE": 7.9, "spread": 2.6}, "400 °C": {"r²SCAN": 9.0, "PBEsol": 10.4, "RPBE": 10.4, "spread": 1.4}}, "in_r²SCAN": {"start's_distance_from_the_void_Å": 2.0, "at_the_start": {"neighbours": {"Al": {"count": 4, "shortest_Å": 2.4, "mean_Å": 2.54}, "C": {"count": 1, "shortest_Å": 2.44, "mean_Å": 2.44}, "Ti": {"count": 5, "shortest_Å": 2.68, "mean_Å": 2.79}}, "charge_e": null, "moment_μB": 0.0}, "host_atoms_displaced_over_1_Å_at_the_start": {"Al": 1}, "rise_in_the_cell's_pressure_on_insertion_GPa": 1.09, "estimated_change_at_a_relaxed_volume_eV": {"solution_energy": -0.03, "barrier": 0.0}, "at_the_top": {"neighbours": {"Al": {"count": 5, "shortest_Å": 2.41, "mean_Å": 2.58}, "Ti": {"count": 4, "shortest_Å": 2.83, "mean_Å": 2.88}}, "charge_e": null, "moment_μB": 0.0, "atoms_near": "Al -2.19 0.91 -0.39; Al -0.34 -2.14 1.18; Al 0.04 1.15 2.23; Al 2.46 0.87 -0.17; Ti -0.74 0.50 -2.69; Ti 1.10 -1.92 -1.78; Ti 2.06 -1.02 1.71; Al -1.99 -1.69 -1.34; Ti -0.32 2.96 -0.28; C 2.75 -1.16 -0.36; Al -2.41 0.66 2.23; C -0.64 -1.67 -2.96"}, "moving_most_across_the_top": "the guest", "at_the_end": {"neighbours": {"Al": {"count": 6, "shortest_Å": 2.39, "mean_Å": 2.53}, "Ti": {"count": 3, "shortest_Å": 3.01, "mean_Å": 3.1}}, "charge_e": null, "moment_μB": 0.0}, "jump_Å": 2.39, "neighbours_left_behind": 5, "other_atoms_that_moved_over_1_Å": ["Al 1.6"], "band": [[0.0, 0.0], [0.0, 0.14], [0.1, 0.05], [0.5, 0.34], [0.9, 0.5], [1.3, 0.44], [1.5, -0.01], [2.0, -0.04], [2.4, -0.13]], "other_bands'_tops_eV": ["0.61", "1.16 (unfinished)", "1.80 (unfinished)", "2.31 (unfinished)"], "moved_with_spin": false, "rise_in_the_cell's_pressure_from_start_to_top_GPa": -0.01}}, {"cell": 1, "solution_energy_eV": {"PBEsol": -0.08, "RPBE": 0.17}, "barrier_eV": {"r²SCAN": 1.04, "PBEsol": 1.09, "RPBE": 0.92}, "top_over_the_element_eV": {"PBEsol": 1.01, "RPBE": 1.1}, "end_over_start_eV": {"r²SCAN": 0.76, "PBEsol": 0.79, "RPBE": 0.62}, "log10_of_the_hop's_rate_per_s": {"100 °C": {"r²SCAN": -1.2, "PBEsol": -1.9, "RPBE": 0.4, "spread": 2.3}, "400 °C": {"r²SCAN": 5.4, "PBEsol": 5.0, "RPBE": 6.2, "spread": 1.2}}, "host_settled_in_another_run_by_eV": {"r²SCAN": 0.41}, "in_r²SCAN": {"start's_distance_from_the_void_Å": 0.4, "at_the_start": {"neighbours": {"Al": {"count": 4, "shortest_Å": 2.39, "mean_Å": 2.56}, "C": {"count": 2, "shortest_Å": 2.16, "mean_Å": 2.38}, "Ti": {"count": 4, "shortest_Å": 2.56, "mean_Å": 2.64}}, "charge_e": -1.61, "volume_Å³": 21.1, "moment_μB": 0.0, "atoms_near": "C 0.14 1.61 1.43; Al -0.08 -0.21 -2.38; Al 1.92 -1.28 -0.90; Ti -1.25 0.21 2.23; C -2.00 -0.05 -1.65; Ti -2.05 -1.62 -0.22; Ti 1.97 0.25 1.72; Al 0.47 -2.44 0.95; Al -2.39 1.25 -0.09; Ti 0.18 2.64 -0.75; C 1.32 2.44 1.22; C 3.12 0.15 -0.14; C 0.61 1.75 -2.56; C -3.01 -0.41 1.10; C 1.06 -1.83 -2.59; C -1.23 -2.37 2.05; Al 2.68 2.25 -0.16; C 2.01 -1.77 2.38"}, "host_atoms_displaced_over_1_Å_at_the_start": {"C": 2}, "rise_in_the_cell's_pressure_on_insertion_GPa": 1.23, "estimated_change_at_a_relaxed_volume_eV": {"solution_energy": 0.01, "barrier": -0.01}, "at_the_top": {"neighbours": {"Al": {"count": 3, "shortest_Å": 2.34, "mean_Å": 2.38}, "C": {"count": 2, "shortest_Å": 2.34, "mean_Å": 2.46}, "Ti": {"count": 5, "shortest_Å": 2.53, "mean_Å": 3.0}}, "charge_e": null, "moment_μB": 0.0, "atoms_near": "Al -1.08 0.38 -2.03; C 2.20 0.74 0.27; Al -0.36 -1.95 1.35; Al 1.54 -1.62 -0.93; Ti 1.10 0.93 2.09; C 0.18 -1.20 -2.28; Ti -2.77 -0.95 0.03; C -0.69 2.28 1.77; Ti -0.79 2.94 -0.38; Ti -1.93 0.78 2.26; C 1.15 -1.13 2.77; C -0.32 2.28 -2.26; Al 1.79 2.86 0.15; Ti -0.96 -2.78 -1.65; C -3.01 0.55 -1.43; C 0.48 3.07 1.58; Ti 2.96 -1.03 1.53; Ti 1.91 1.85 -2.33"}, "moving_most_across_the_top": "Al, 2.4 Å from the guest", "at_the_end": {"neighbours": {"Al": {"count": 4, "shortest_Å": 2.4, "mean_Å": 2.52}, "C": {"count": 2, "shortest_Å": 2.11, "mean_Å": 2.15}, "Ti": {"count": 4, "shortest_Å": 2.79, "mean_Å": 3.03}}, "charge_e": null, "moment_μB": 0.0}, "jump_Å": 2.15, "neighbours_left_behind": 6, "other_atoms_that_moved_over_1_Å": ["Al 2.1", "Al 1.3"], "band": [[0.0, 0.0], [0.2, 0.13], [0.5, 0.49], [0.9, 0.93], [1.1, 1.02], [1.4, 0.99], [1.6, 0.94], [1.9, 0.87], [2.1, 0.82]], "other_bands'_tops_eV": ["1.33", "1.34 (unfinished)", "1.52 (unfinished)"], "moved_with_spin": false, "rise_in_the_cell's_pressure_from_start_to_top_GPa": 0.28}}, {"cell": 2, "solution_energy_eV": {"r²SCAN": -1.65, "PBEsol": -1.78, "RPBE": -1.47}, "barrier_eV": {"r²SCAN": 0.62, "PBEsol": 0.69, "RPBE": 0.58}, "top_over_the_element_eV": {"r²SCAN": -1.03, "PBEsol": -1.09, "RPBE": -0.89}, "end_over_start_eV": {"r²SCAN": 0.18, "PBEsol": 0.38, "RPBE": 0.2}, "log10_of_the_hop's_rate_per_s": {"100 °C": {"r²SCAN": 4.5, "PBEsol": 3.6, "RPBE": 5.1, "spread": 1.5}, "400 °C": {"r²SCAN": 8.5, "PBEsol": 8.0, "RPBE": 8.8, "spread": 0.8}}, "in_r²SCAN": {"start's_distance_from_the_void_Å": 0.4, "at_the_start": {"neighbours": {"Al": {"count": 6, "shortest_Å": 2.41, "mean_Å": 2.59}, "Ti": {"count": 3, "shortest_Å": 2.67, "mean_Å": 2.81}}, "charge_e": null, "moment_μB": 0.0, "atoms_near": "Al -2.16 0.87 -0.64; Al 0.35 -1.84 1.65; Al 0.48 -2.15 -1.21; Al -0.59 0.58 2.40; Al -2.01 -1.70 -0.13; Ti 2.00 0.26 -1.76; Ti 0.81 2.64 0.70; C 2.45 1.49 -0.03; Ti 2.21 0.48 1.82; Al -0.30 2.25 -1.90; Al 2.74 -1.99 0.17; Al -1.49 0.21 -3.20"}, "host_atoms_displaced_over_1_Å_at_the_start": {}, "rise_in_the_cell's_pressure_on_insertion_GPa": 0.54, "estimated_change_at_a_relaxed_volume_eV": {"solution_energy": -0.01, "barrier": -0.01}, "at_the_top": {"neighbours": {"Al": {"count": 6, "shortest_Å": 2.35, "mean_Å": 2.61}, "Ti": {"count": 2, "shortest_Å": 2.52, "mean_Å": 2.97}}, "charge_e": null, "moment_μB": 0.0, "atoms_near": "Al -1.91 1.32 0.35; Al 0.78 -2.33 -0.25; Ti 2.26 0.66 -0.88; Al -1.90 -1.45 0.80; Al 0.60 -1.33 2.30; Al -1.31 0.62 -2.33; Al -0.11 2.62 -1.11; Al -0.41 0.91 2.94; Al -1.38 -2.30 -1.69; C 2.68 1.87 0.80; Ti 0.97 2.94 1.45; Ti 0.87 -1.28 -3.18; Al 2.98 -1.66 0.99"}, "moving_most_across_the_top": "the guest", "at_the_end": {"neighbours": {"Al": {"count": 6, "shortest_Å": 2.34, "mean_Å": 2.56}, "Ti": {"count": 4, "shortest_Å": 2.78, "mean_Å": 2.99}}, "charge_e": null, "moment_μB": 0.0}, "jump_Å": 2.16, "neighbours_left_behind": 4, "other_atoms_that_moved_over_1_Å": [], "band": [[0.0, 0.0], [0.9, 0.57], [1.3, 0.39], [1.7, 0.04], [1.9, 0.17], [1.9, 0.21], [2.2, 0.17]], "band's_warnings": ["neb_end_point"], "other_bands'_tops_eV": ["1.19", "1.58", "1.68", "1.25 (unfinished)", "1.68 (unfinished)"], "proposed_paths_that_gave_no_band": 1, "moved_with_spin": false, "rise_in_the_cell's_pressure_from_start_to_top_GPa": 0.18}}, {"cell": 2, "solution_energy_eV": {"r²SCAN": -1.09, "PBEsol": -1.13, "RPBE": -0.98}, "barrier_eV": {"r²SCAN": 0.54, "PBEsol": 0.66, "RPBE": 0.49}, "top_over_the_element_eV": {"r²SCAN": -0.55, "PBEsol": -0.47, "RPBE": -0.48}, "end_over_start_eV": {"r²SCAN": -0.22, "PBEsol": -0.26, "RPBE": -0.19}, "log10_of_the_hop's_rate_per_s": {"100 °C": {"r²SCAN": 5.7, "PBEsol": 4.0, "RPBE": 6.2, "spread": 2.2}, "400 °C": {"r²SCAN": 9.1, "PBEsol": 8.2, "RPBE": 9.5, "spread": 1.3}}, "in_r²SCAN": {"start's_distance_from_the_void_Å": 0.9, "at_the_start": {"neighbours": {"Al": {"count": 4, "shortest_Å": 2.31, "mean_Å": 2.56}, "C": {"count": 1, "shortest_Å": 2.21, "mean_Å": 2.21}, "Ti": {"count": 6, "shortest_Å": 2.53, "mean_Å": 2.87}}, "charge_e": null, "moment_μB": 0.0, "atoms_near": "C -0.14 -2.18 0.33; Al -0.02 2.01 1.13; Al 0.07 1.63 -1.83; Ti 0.31 -1.40 -2.08; Al 2.36 0.40 -0.92; Ti -0.29 -1.24 2.27; Ti -2.52 0.81 1.22; Al 2.09 0.37 2.02; Ti -2.27 0.34 -1.87; Ti -2.28 -2.08 0.23; Ti 2.01 -2.26 0.69; C 0.37 -3.02 -0.71; C -1.75 -1.92 -2.22; C -2.46 -1.14 2.13; C 1.77 -1.50 2.62; C -3.54 -0.08 -0.37"}, "host_atoms_displaced_over_1_Å_at_the_start": {}, "rise_in_the_cell's_pressure_on_insertion_GPa": 1.32, "estimated_change_at_a_relaxed_volume_eV": {"solution_energy": -0.06, "barrier": 0.0}, "at_the_top": {"neighbours": {"Al": {"count": 4, "shortest_Å": 2.33, "mean_Å": 2.44}, "C": {"count": 1, "shortest_Å": 2.48, "mean_Å": 2.48}, "Ti": {"count": 3, "shortest_Å": 2.67, "mean_Å": 2.78}}, "charge_e": null, "moment_μB": 0.0, "atoms_near": "Al -1.02 1.72 1.20; Al 1.78 0.51 -1.51; C -1.05 -2.23 0.25; Al -0.97 1.36 -1.83; Al 1.14 0.25 2.27; Ti -0.73 -1.50 -2.09; Ti -1.23 -1.37 2.13; Ti 1.04 -2.57 0.68; Al 0.71 2.94 -0.63; C 0.82 -1.71 2.57; C -0.73 -3.17 -0.76; Al 2.84 1.77 0.71; Ti 3.40 -0.85 0.32"}, "moving_most_across_the_top": "the guest", "at_the_end": {"neighbours": {"Al": {"count": 8, "shortest_Å": 2.64, "mean_Å": 2.76}, "Ti": {"count": 3, "shortest_Å": 2.73, "mean_Å": 2.95}}, "charge_e": null, "moment_μB": 0.0}, "jump_Å": 2.36, "neighbours_left_behind": 5, "other_atoms_that_moved_over_1_Å": ["Al 2.8", "Al 2.3"], "band": [[0.0, 0.0], [0.4, 0.2], [1.0, 0.48], [1.5, 0.38], [1.7, 0.33], [1.8, 0.36], [1.9, 0.3], [2.2, 0.1], [2.3, -0.04], [2.4, 0.0], [2.4, -0.08]], "other_bands'_tops_eV": ["1.05", "1.05", "1.24", "1.05 (unfinished)"], "moved_with_spin": false, "rise_in_the_cell's_pressure_from_start_to_top_GPa": 0.04}}, {"cell": 3, "solution_energy_eV": {"r²SCAN": -1.49, "PBEsol": -1.61, "RPBE": -1.43}, "barrier_eV": {"r²SCAN": 0.86, "PBEsol": 0.86, "RPBE": 0.75}, "top_over_the_element_eV": {"r²SCAN": -0.64, "PBEsol": -0.75, "RPBE": -0.68}, "end_over_start_eV": {"r²SCAN": 0.54, "PBEsol": 0.62, "RPBE": 0.48}, "log10_of_the_hop's_rate_per_s": {"100 °C": {"r²SCAN": 1.3, "PBEsol": 1.3, "RPBE": 2.7, "spread": 1.4}, "400 °C": {"r²SCAN": 6.7, "PBEsol": 6.7, "RPBE": 7.5, "spread": 0.8}}, "in_r²SCAN": {"start's_distance_from_the_void_Å": 1.7, "at_the_start": {"neighbours": {"Al": {"count": 6, "shortest_Å": 2.4, "mean_Å": 2.54}, "C": {"count": 1, "shortest_Å": 2.17, "mean_Å": 2.17}, "Ti": {"count": 1, "shortest_Å": 2.85, "mean_Å": 2.85}}, "charge_e": null, "moment_μB": 0.0}, "host_atoms_displaced_over_1_Å_at_the_start": {}, "rise_in_the_cell's_pressure_on_insertion_GPa": 0.8, "estimated_change_at_a_relaxed_volume_eV": {"solution_energy": -0.02, "barrier": -0.03}, "at_the_top": {"neighbours": {"Al": {"count": 7, "shortest_Å": 2.32, "mean_Å": 2.57}}, "charge_e": -3.1, "volume_Å³": 30.9, "moment_μB": 0.0, "atoms_near": "Al -0.48 -1.82 -1.35; Al 1.38 1.94 -0.08; Al -1.65 -0.10 1.77; Al 1.16 0.23 -2.29; Al 0.30 -2.21 1.41; Al 2.65 -0.45 0.34; C -1.02 2.58 0.26; Al 0.80 0.80 2.69; C 2.57 1.18 1.57; Al -3.14 -0.76 -0.45; C 0.07 3.45 0.38; Ti -2.95 1.95 0.46; Al -2.41 1.07 -2.44"}, "moving_most_across_the_top": "the guest", "at_the_end": {"neighbours": {"Al": {"count": 7, "shortest_Å": 2.33, "mean_Å": 2.54}, "Ti": {"count": 1, "shortest_Å": 3.21, "mean_Å": 3.21}}, "charge_e": null, "moment_μB": 0.0}, "jump_Å": 2.09, "neighbours_left_behind": 4, "other_atoms_that_moved_over_1_Å": [], "band": [[0.0, 0.0], [0.1, 0.1], [0.1, 0.23], [0.3, 0.27], [0.7, 0.58], [1.3, 0.89], [1.9, 0.65], [2.0, 0.66], [2.0, 0.62], [2.1, 0.58]], "other_bands'_tops_eV": ["0.89", "0.98", "0.99", "1.77", "1.55 (unfinished)", "1.77 (unfinished)"], "moved_with_spin": false, "rise_in_the_cell's_pressure_from_start_to_top_GPa": 0.53}}, {"cell": 3, "solution_energy_eV": {"r²SCAN": 0.35, "PBEsol": 0.16, "RPBE": 0.32}, "barrier_eV": {"r²SCAN": 0.47, "PBEsol": 0.55, "RPBE": 0.46}, "top_over_the_element_eV": {"r²SCAN": 0.82, "PBEsol": 0.72, "RPBE": 0.77}, "end_over_start_eV": {"r²SCAN": -0.28, "PBEsol": -0.1, "RPBE": -0.27}, "log10_of_the_hop's_rate_per_s": {"100 °C": {"r²SCAN": 6.6, "PBEsol": 5.4, "RPBE": 6.7, "spread": 1.3}, "400 °C": {"r²SCAN": 9.6, "PBEsol": 9.0, "RPBE": 9.7, "spread": 0.7}}, "in_r²SCAN": {"start's_distance_from_the_void_Å": 0.3, "at_the_start": {"neighbours": {"Al": {"count": 3, "shortest_Å": 2.3, "mean_Å": 2.45}, "C": {"count": 2, "shortest_Å": 2.21, "mean_Å": 2.25}, "Ti": {"count": 4, "shortest_Å": 2.55, "mean_Å": 2.68}}, "charge_e": null, "moment_μB": 0.0}, "host_atoms_displaced_over_1_Å_at_the_start": {}, "rise_in_the_cell's_pressure_on_insertion_GPa": 1.93, "estimated_change_at_a_relaxed_volume_eV": {"solution_energy": -0.11, "barrier": 0.04}, "at_the_top": {"neighbours": {"Al": {"count": 4, "shortest_Å": 2.26, "mean_Å": 2.56}, "C": {"count": 1, "shortest_Å": 2.51, "mean_Å": 2.51}, "Ti": {"count": 6, "shortest_Å": 2.54, "mean_Å": 2.98}}, "charge_e": null, "moment_μB": 0.0, "atoms_near": "Al 1.14 -1.21 -1.52; Al 0.18 -0.42 2.28; C -2.32 0.10 -0.95; Ti -1.29 1.76 1.31; Al 0.91 2.42 -0.61; C -0.06 -0.26 -2.79; Ti -1.22 1.36 -2.15; Ti -1.44 -1.60 -1.87; C -1.80 -0.17 2.32; Al 0.32 -3.00 -0.03; Ti -2.01 -2.06 1.39; Ti 2.41 -1.54 1.46; Ti 2.19 1.52 1.88; Al 3.17 0.53 -0.75; C 0.11 2.09 2.73"}, "moving_most_across_the_top": "the guest", "at_the_end": {"neighbours": {"Al": {"count": 5, "shortest_Å": 2.34, "mean_Å": 2.61}, "Ti": {"count": 5, "shortest_Å": 2.54, "mean_Å": 2.85}}, "charge_e": null, "moment_μB": 0.0}, "jump_Å": 2.58, "neighbours_left_behind": 5, "other_atoms_that_moved_over_1_Å": ["Al 1.3"], "band": [[0.0, 0.0], [0.4, 0.21], [0.9, 0.4], [1.5, 0.05], [1.5, -0.26], [1.5, -0.28], [1.6, -0.07], [1.8, 0.08], [2.1, 0.0], [2.3, -0.05], [2.6, -0.14]], "band's_warnings": ["neb_end_point"], "other_bands'_tops_eV": ["0.40", "0.67", "0.61 (unfinished)", "1.00 (unfinished)", "1.04 (unfinished)"], "moved_with_spin": false, "rise_in_the_cell's_pressure_from_start_to_top_GPa": -0.41}}], "run_times": ["a search for paths on the learned potential PET-MAD-S 1.6 (111 atoms): 4,451 s on 16 vCPUs (AMD EPYC).", "r²SCAN relaxations and elastic bands in our DFT code, for a guest in a void, 9 runs (111 atoms): 22 to 64 s each on one H100.", "searches for saddles and their ends with a learned potential, and not DFT, 6 runs (111 atoms): 104 to 201 s each on one shared H100.", "r²SCAN relaxations and elastic bands in our DFT code, for a guest in a void, 5 runs (111 atoms): 625 to 1,507 s each on 16 vCPUs (AMD EPYC 9755, Intel Xeon 6975P-C, Intel Xeon Platinum 8488C).", "searches for lower electronic states, and single points in r²SCAN, PBEsol and RPBE, in our DFT code, 5 runs (111 atoms): 1,262 to 3,163 s each on 16 vCPUs (AMD EPYC, AMD EPYC 9755, Intel Xeon, Intel Xeon 6975P-C).", "searches for lower electronic states, and single points in r²SCAN, PBEsol and RPBE, in our DFT code (111 atoms): 73 s on one H100.", "r²SCAN relaxation of an element's crystal in our DFT code (1 atoms): 9 s on 8 vCPUs (AMD EPYC).", "PBEsol relaxation of an element's crystal in our DFT code (1 atoms): 9 s on 8 vCPUs (AMD EPYC).", "RPBE relaxation of an element's crystal in our DFT code (1 atoms): 8 s on 8 vCPUs (AMD EPYC).", "searches for lower electronic states, and single points in r²SCAN, PBEsol and RPBE, in our DFT code, 3 runs (110 atoms): 23 to 27 s each on one H200."]}